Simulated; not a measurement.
{"formula": "NiIr5", "space_group": "Cm", "property": "magnetic ground state among collinear orders", "method": {"name": "r²SCAN", "program": "dft", "known_error": "On metals of V to Ni other than oxides and halides in our tests, it told rightly whether a magnet has a net moment or is an antiferromagnet in 82 of 96, made strong magnets' net moments 14% too large on average, and gave moments to 13 of 22 that have no magnetic order. Its competing phases and elements may have used any of our builds. Put on one zero, their energies agreed within 0.13 meV per atom in nine of ten, but about one magnetic run in fifty ended in another state."}, "notes": ["The moments are spins alone, and a site's is that within a sphere whose radius is about 0.4 of its atom's shortest bond.", "A label such as Ir1 counts that element's sites, in the structure's order.", "The values with spin–orbit coupling rest on a further run, with no atom moved and the spins started along c. All the others leave it out.", "Plain r²SCAN's moments in the antiferromagnetic metals that we tested were about right where the measured ones are large, but 1 to 2 μB too high where those are about 2 μB or less. Plain r²SCAN also gives moments, small or large, to many metals that have no magnetic order."], "caution": "Some of these results are doubtful; see the notes after them.", "values": {"magnetic_order": "antiferromagnetic", "kind_of_order_is_decided_in_this_method": true, "net_moment_μB_per_formula_unit": 0.0, "site_moments_μB": {"Ni": [0.76, -0.76], "Ir1": [0.06, -0.06], "Ir2": [0.11, -0.11], "Ir3": [0.13, -0.13], "Ir4": [0.12, -0.12], "Ir5": [0.19, -0.19]}, "with_spin_orbit": {"sizes_of_spin_moments_μB": {"Ni": 0.66, "Ir": {"from": 0.04, "to": 0.16}}}, "without_it_on_the_same_k_points": {"sizes_of_spin_moments_μB": {"Ni": 0.73, "Ir": {"from": 0.05, "to": 0.18}}}, "list_of_orders": [{"order": "the ground state's order (spins opposed in none of the Ni–Ni pairs at 2.72 Å, none at 5.10 Å and 1/3 at 6.38 Å)", "energy_meV_per_magnetic_atom": -19.0}, {"order": "spins opposed in none of the Ni–Ni pairs at 2.72 Å, all at 5.10 Å and 2/3 at 6.38 Å", "energy_meV_per_magnetic_atom": -11.0}, {"order": "spins opposed in all of the Ni–Ni pairs at 2.72 Å, half at 5.10 Å and 2/3 at 6.38 Å", "energy_meV_per_magnetic_atom": -7.7}, {"order": "spins opposed in all of the Ni–Ni pairs at 2.72 Å, half at 5.10 Å and 1/3 at 6.38 Å (0.6 μB on Ni)", "energy_meV_per_magnetic_atom": -7.3}, {"order": "parallel spins (0.5 μB on Ni)", "energy_meV_per_magnetic_atom": 0}]}, "structure": {"cell": {"a": 9.843, "b": 2.717, "c": 6.384, "beta": 104.71}, "sites": [["Ni", "2a", 0, 0, 0], ["Ir", "2a", 0.0562, 0, 0.6151], ["Ir", "2a", 0.3341, 0, 0.6731], ["Ir", "2a", 0.3872, 0, 0.275], ["Ir", "2a", 0.6642, 0, 0.3301], ["Ir", "2a", 0.7209, 0, 0.9467]], "relaxed_in": "r²SCAN", "starting_structure": "a calculated one from the Alexandria database"}, "ground_state": {"method": "r²SCAN", "program": "dft", "energy_above_hull_meV_per_atom": 78}, "notes_on_the_results": {"notes": ["By their coarse meshes of k-points, the list's energies can be several meV off.", "Another structure of this formula, one from Alexandria in space group Pmmn, lies 40 meV per atom below the crystal.", "Spins are parallel out to 5.43 Å, and opposed in 1/3 of the Ni–Ni pairs at 6.39 Å and in all at 6.94 Å. The spins form alternating (001) layers, 6.2 Å apart.", "This is the lowest state found from nine collinear starts. The list's distances and energies, per Ni, are from rougher runs with fewer k-points, on the structure relaxed from parallel spins. With the two compared states relaxed and with the full k-points, this state lies 19.2 meV per Ni below parallel spins. The list leaves out further states, from −3.8 up."]}}